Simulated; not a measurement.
{"formula": "CaAl2Si2O8", "space_group": "P2_1", "property": "Seebeck coefficient against doping and temperature", "of": {"carriers": "electrons"}, "method": {"name": "Boltzmann equation at a constant relaxation time, on r²SCAN's bands with spin–orbit coupling", "program": "The DFT code and BoltzTraP2 26.3.1", "known_error": "In our only tests with gaps over 1 eV in r²SCAN, on three oxides and TiCoSb, whose gaps reach 2.2 eV, it fell short of all 14 measured coefficients, typically by a third. Our checks add no k-points between the lines that a note describes, so a value can occasionally be off by several times what they show, above all where many bands cross near an edge, as in a supercell."}, "notes": ["Each mass is that of one parabolic band with as many electrons and the same conductivity or Seebeck coefficient.", "The values without an axis are for grains of all orientations side by side. In so low a symmetry the axes are the conductivity's principal ones, which are found anew at each doping and temperature.", "While one sign of carrier conducts, the coefficient depends on how the relaxation time changes with energy, and not on its length. The second set of values has scattering in proportion to the density of states, which in doped crystals missed measurements by more, nearly always falling short, and sometimes had the wrong sign.", "The highest power factor is sought among the dopings of 10¹⁷ to 10²¹ per cm³ that give the coefficient the carriers' own sign, and leave the Fermi level within 0.5 eV of the gap.", "Doping only moves the Fermi level in the static crystal's bands, which is crude at 10²¹ per cm³. Phonon drag and polarons are left out, and whether the crystal can be so doped or so heated isn't calculated.", "The remaining notes are on the crystal's structure and ground state.", "The gap in r²SCAN is typically 20 to 30% too narrow, by our tests."], "caution": "Some of these results are doubtful; see the notes after them.", "values": {"net_doping_per_cm3": [1e+18, 1e+19, 1e+20, 1e+21], "seebeck_coefficient_microvolt_per_K": {"300 K": [-406, -215, -70, null], "600 K": [-497, -301, -126, null], "900 K": [-550, -353, -169, null]}, "seebeck_coefficient_with_scattering_by_density_of_states_microvolt_per_K": {"300 K": [-362, -174, -46, null], "600 K": [-450, -255, -90, null], "900 K": [-501, -305, -126, null]}, "seebeck_coefficient_by_axis_microvolt_per_K": {"best conducting": {"300 K": [-406, -216, -70, null], "600 K": [-497, -302, -127, null], "900 K": [-551, -354, -170, null]}, "second": {"300 K": [-406, -215, -70, null], "600 K": [-496, -301, -126, null], "900 K": [-550, -353, -168, null]}, "third": {"300 K": [-406, -215, -70, null], "600 K": [-496, -300, -126, null], "900 K": [-549, -352, -168, null]}}, "conductivity_over_relaxation_time_1e18_per_ohm_m_s": {"300 K": [0.055, 0.54, 5.2, null], "600 K": [0.053, 0.53, 5.2, null], "900 K": [0.052, 0.52, 5.0, null]}, "conductivity_over_relaxation_time_by_axis_1e18_per_ohm_m_s": {"best conducting": {"300 K": [0.056, 0.55, 5.4, null], "600 K": [0.054, 0.54, 5.3, null], "900 K": [0.053, 0.53, 5.2, null]}, "second": {"300 K": [0.054, 0.54, 5.2, null], "600 K": [0.053, 0.53, 5.1, null], "900 K": [0.052, 0.51, 5.0, null]}, "third": {"300 K": [0.054, 0.53, 5.1, null], "600 K": [0.052, 0.52, 5.0, null], "900 K": [0.051, 0.51, 4.9, null]}}, "fermi_level_above_the_conduction_band_bottom_eV": {"300 K": [-0.06, 0.01, 0.15, null], "600 K": [-0.17, -0.04, 0.13, null], "900 K": [-0.3, -0.12, 0.11, null]}, "conductivity_mass_in_electron_masses": {"300 K": [0.52, 0.52, 0.54, null], "600 K": [0.53, 0.53, 0.55, null], "900 K": [0.54, 0.55, 0.56, null]}, "seebeck_mass_in_electron_masses": {"300 K": [0.51, 0.51, 0.52, null], "600 K": [0.51, 0.51, 0.52, null], "900 K": [0.52, 0.52, 0.52, null]}, "highest_power_factor_over_relaxation_time_1e10_W_per_m_K2_s": {"300 K": 3.0, "600 K": 8.2, "900 K": 15}, "doping_at_that_power_factor_per_cm3": {"300 K": 3e+19, "600 K": 9e+19, "900 K": 2e+20}, "seebeck_coefficient_at_that_power_factor_microvolt_per_K": {"300 K": -130, "600 K": -134, "900 K": -134}, "gap_of_these_bands_eV": 5.48}, "structure": {"cell": {"a": 4.85, "b": 8.586, "c": 8.233, "beta": 90.25}, "sites": [["Ca", "2a", 0.1368, 0, 0.2501], ["Al", "2a", 0.1006, 0.6681, 0.4356], ["Al", "2a", 0.3988, 0.3711, 0.0708], ["Si", "2a", 0.0949, 0.6824, 0.0486], ["Si", "2a", 0.3894, 0.3587, 0.4494], ["O", "2a", 0.0023, 0.1725, 0.7655], ["O", "2a", 0.1728, 0.2106, 0.0681], ["O", "2a", 0.1895, 0.2054, 0.442], ["O", "2a", 0.2186, 0.5003, 0.5379], ["O", "2a", 0.2318, 0.5263, 0.9701], ["O", "2a", 0.3046, 0.8309, 0.0418], ["O", "2a", 0.339, 0.8228, 0.4405], ["O", "2a", 0.4758, 0.411, 0.2704]], "relaxed_in": "r²SCAN", "starting_structure": "a calculated one from the Open Quantum Materials Database"}, "ground_state": {"method": "r²SCAN", "program": "dft", "energy_above_hull_meV_per_atom": 4, "magnetic_order": "none"}, "notes_on_the_results": {"notes": ["The bands have a gap of 5.48 eV, against a gap of 5.48 eV without spin–orbit coupling.", "Within 0.3 eV of their bottom, the conduction bands have minima at Γ (one valley).", "The sums count the calculated bands' states within 1.2 eV of the band edges, with BoltzTraP2's limit on the Fermi function's argument (fd._FD_XMAX) set to 60. For the second set, our script finds the mean squared velocity at each energy in bins of 0.005 meV, on up to eight randomly shifted k-meshes.", "BoltzTraP2 interpolated the bands from 381 k-points that symmetry leaves distinct, and misses further points near the edges by about 1 meV. The crystal's lattice planes lie up to 8.6 Å apart, so each k-point near a band edge was put on a line of 16 across the zone, at right angles to those planes. As a check, the sums were repeated with lines of half as many, and with a Fourier series that is smoother from one line to the next, each time with other random shifts. That changes the given tables of Seebeck coefficients and conductivities by 4% or less, with a coefficient's size taken as at least 86 μV/K and at most 500.", "A null Seebeck coefficient at one doping is where the Fermi level would lie over 0.5 eV beyond the gap, which wasn't calculated."]}, "run_times": {"this_property": ["r²SCAN+SOC single point with band energies, 3 runs (26 atoms, 36 k-points): from 51 s (bands at 19 k-points) to 1.9 min (bands at 65 k-points) on 16 vCPUs (Intel Xeon), summing to 3.9 min.", "r²SCAN+SOC single point with band energies, 2 runs (26 atoms, 36 k-points): 5.9 min (bands at 139 k-points) and 11 min (bands at 138 k-points) on 16 vCPUs (Intel Xeon).", "BoltzTraP2, band interpolation and Boltzmann transport, 3 runs (26 atoms, 32 bands): from 36 s (381 irreducible k-points) to 39 s (237 irreducible k-points) on 4 vCPUs (AMD EPYC), summing to 1.9 min.", "BoltzTraP2, band interpolation and search for valleys (26 atoms, 32 bands, 110 irreducible k-points): 4 s on 4 vCPUs (AMD EPYC).", "Together these used 5.6 vCPU-hours."]}}